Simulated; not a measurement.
{"formula": "PON", "space_group": "I2_12_12_1", "property": "infrared spectrum", "method": {"name": "r²SCAN, from the harmonic vibrations at Γ and the Born charges", "program": "dft", "known_error": "In our tests of r²SCAN on 200 measured infrared and Raman lines of 41 crystals, half of the frequencies were within 1.6% and nine in ten within 7%, soft ones worst, but no intensity was compared with a measurement."}, "notes": ["By symmetry, the optical modes are 3A, seen in Raman spectra alone; and 4B1 + 4B2 + 4B3, seen in both Raman and infrared spectra.", "Only a few kinds of bond are examined in naming a mode's motion, so it may also stretch others.", "The lines are at their harmonic, transverse frequencies. Stability away from Γ wasn't calculated. Intensities are areas, averaged over directions and for a mole of the formula as it's written. A relative one has the largest as 100, and is null where symmetry forbids the line. Brackets give the direction of the field that is absorbed. Only the main shares of the kinetic energy are given.", "The remaining notes are on the crystal's structure and ground state.", "The gap in r²SCAN is typically 20 to 30% too narrow, by our tests."], "values": {"infrared_active_lines": 12, "strongest_line_cm-1": 1258, "its_intensity_km_per_mol": 1258, "total_intensity_km_per_mol": 3963, "highest_polar_longitudinal_frequency_cm-1": 1466, "lines": [{"frequency_cm-1": 229, "symmetry": "B2 (∥ b)", "relative_intensity": 0, "raman_active": true, "kinetic_energy": "N 82%, O 17%"}, {"frequency_cm-1": 231, "symmetry": "B3 (∥ a)", "relative_intensity": 0, "raman_active": true, "kinetic_energy": "O 84%"}, {"frequency_cm-1": 441, "symmetry": "B1 (∥ c)", "relative_intensity": 0, "raman_active": true, "kinetic_energy": "O 57%, N 43%"}, {"frequency_cm-1": 465, "symmetry": "A", "relative_intensity": null, "raman_active": true, "kinetic_energy": "O 75%, N 25%"}, {"frequency_cm-1": 485, "symmetry": "B1 (∥ c)", "relative_intensity": 31, "raman_active": true, "kinetic_energy": "N 41%, P 32%, O 27%"}, {"frequency_cm-1": 513, "symmetry": "B3 (∥ a)", "relative_intensity": 20, "raman_active": true, "kinetic_energy": "P 56%, N 38%"}, {"frequency_cm-1": 532, "symmetry": "B2 (∥ b)", "relative_intensity": 19, "raman_active": true, "kinetic_energy": "P 52%, O 32%, N 16%"}, {"frequency_cm-1": 549, "symmetry": "A", "relative_intensity": null, "raman_active": true, "kinetic_energy": "N 61%, P 20%, O 19%"}, {"frequency_cm-1": 752, "symmetry": "B2 (∥ b)", "relative_intensity": 10, "raman_active": true, "kinetic_energy": "P 75%, O 24%", "motion": "stretches P–O"}, {"frequency_cm-1": 813, "symmetry": "A", "relative_intensity": null, "raman_active": true, "kinetic_energy": "P 80%"}, {"frequency_cm-1": 919, "symmetry": "B3 (∥ a)", "relative_intensity": 59, "raman_active": true, "kinetic_energy": "O 71%, P 29%", "motion": "stretches P–O"}, {"frequency_cm-1": 933, "symmetry": "B3 (∥ a)", "relative_intensity": 0, "raman_active": true, "kinetic_energy": "P 60%, N 27%", "motion": "stretches P–N"}, {"frequency_cm-1": 973, "symmetry": "B1 (∥ c)", "relative_intensity": 54, "raman_active": true, "kinetic_energy": "O 84%", "motion": "stretches P–O"}, {"frequency_cm-1": 1258, "symmetry": "B2 (∥ b)", "relative_intensity": 100, "raman_active": true, "kinetic_energy": "N 78%, P 21%", "motion": "stretches P–N"}, {"frequency_cm-1": 1283, "symmetry": "B1 (∥ c)", "relative_intensity": 21, "raman_active": true, "kinetic_energy": "N 91%", "motion": "stretches P–N"}]}, "structure": {"cell": {"a": 4.449, "b": 4.777, "c": 7.024}, "sites": [["P", "4c", 0, 0.25, 0.1391], ["O", "4b", 0.25, 0.3749, 0], ["N", "4a", 0.144, 0, 0.25]], "relaxed_in": "r²SCAN", "starting_structure": "a calculated one from the Materials Project"}, "ground_state": {"method": "r²SCAN", "program": "dft", "energy_above_hull_meV_per_atom": 0, "magnetic_order": "none"}, "notes_on_the_results": {"notes": ["The Born charges, as means over directions and each element's atoms, are 4.14 for P, −1.96 for O and −2.19 for N. A line's dipole needn't follow from the mean Born charges, since their principal values run from −3.62 to −0.99 for O and from −3.92 to −1.27 for N."]}, "run_times": {"this_property": ["r²SCAN DFPT Γ-point phonons, permittivity and Born charges with their ground state (6 atoms, 5×5×5 k-mesh, further k-points of its own for the field's response): 19 s on 4 vCPUs (AMD EPYC)."]}}